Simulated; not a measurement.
{"fragment": "Mo(cyclo[CCHCHCHCH])(CH2CHCH2)(CO)2", "formula": "MoC10H9O2", "face": "Mo(110)", "about": "Part of a network of reactions for the thermal atomic layer deposition of Mo on itself. The slab was cut from the crystal at rev-vdW-DF2's lattice (a = 3.149 Å), and is 6.7 Å thick, with its lowest 50% of atoms held. In rev-vdW-DF2's tests of this slab with Cl, CO and an adatom, a finer k-mesh than the energies' moved an energy of adsorption by up to 0.03 eV (1.5%), a wider cell (where the site was the same) by 0.02 eV (0.8%), and more held layers by 0.02 eV (0.9%), where the percentages are of those energies' mean size. ", "method": "Plane-wave PAW DFT. rev-vdW-DF2 made the structures and vibrations, from starts that learned potentials proposed, and r²SCAN+rVV10, optB88-vdW and RPBE are single points on those structures. optB88-vdW is close kin to rev-vdW-DF2, so their agreement shows little, and RPBE has no dispersion, so it binds large fragments too weakly. A star marks what is adsorbed. Each fragment is alone in its cell on a clean face, where a film that grows is crowded and rough. Energies are electronic, with no zero-point energy unless they say so. The slab is Mo100, with its lowest 50 atoms held, in a cell of 1.75 nm² by 25 Å, with a dipole correction. Its k-mesh is 2×2 shifted for structures and 3×3 for energies, which are extrapolated from a Gaussian smearing of 0.2 eV. Each energy had a search for lower electronic states. rev-vdW-DF2's also tested for a magnet, and the other methods have spin only where it found one. Free molecules and solids were relaxed in rev-vdW-DF2 too, in cells and meshes of their own, and each method has one cutoff for them and the slab. Atoms count as bonded within 1.22 times the sum of their covalent radii plus 0.1 Å, and hollows of different stacking aren't told apart. Wavenumbers are with the slab held still, so by the reduced mass the stretch of a bond to one of its atoms is too low, by up to about half where that atom is much the lighter.", "search": "The learned potential PET-MAD relaxed 112 starts, which were made by docking it at random sites. It then tried 96 changes to the lowest. Another learned potential relaxed 144 more starts. DFT relaxed 4 of the proposed structures.", "known_errors": ["Against 9 binding energies of H, O and small molecules on Ru, Rh and Ir, derived from measurements, the mean absolute error was 0.33 eV (29% of the mean size) in rev-vdW-DF2, 0.49 (43%) in r²SCAN+rVV10, 0.33 (29%) in optB88-vdW and 0.29 (25%) in RPBE. In rev-vdW-DF2, all of them were too strong. RPBE's error is mostly that of NH₃ and two alkanes, which it binds too weakly or not at all. In rev-vdW-DF2, 7 differences between them of over 0.2 eV (0.61 on average) were 25% off, and 100% had the right sign. So rev-vdW-DF2 missed our pass mark (0.2 eV and 25%, with differences under 50% off and 85% right in sign). Trends between faces are barely tested. No measured case had a halogen, a precursor or a large ligand, or was on Mo or a compound.", "In all 26 whole reactions that were checked against tabulated enthalpies (of metal halides, carbonyls and RuO₄), all four methods put the way from the gaseous precursor to the film too far uphill, by a mean 1.6 to 1.9 eV a molecule (47% to 57% of the mean size). Their spread doesn't show this error, and how it's shared among the steps is unknown.", "A random 75 early fragments were searched again, about three times as hard and from another seed. In rev-vdW-DF2 that found a state over 0.1 eV lower (3% of a mean formation energy) in 6 of them, by at most 0.8 eV. The larger ones among them had had about 50 to 65 starts on PET-MAD, where later ones have 112."], "first_starts_that_became_something_else_on_PET-MAD": {"Mo(cyclo[C(CO)CHCHCHCH])(CH2CHCH2)(CO)*": 7, "Mo(cyclo[C(CH2CHCH2)CHCHCHCH])(CO)2*": 5, "Mo(cyclo[CCCHCHCH])(CH2CHCH2)(CO)2* + H*": 4, "Mo(cyclo[CCHCHCHCH])(CH2CHCH2)(CO)* + CO*": 4, "others": 22}, "formation_energy_eV": {"reaction": "Mo(solid) + 10 CH4(g) + 2 H2O(g) → Mo(cyclo[CCHCHCHCH])(CH2CHCH2)(CO)2* + 17.5 H2(g)", "rev-vdW-DF2": 7.34, "r²SCAN+rVV10": 8.44, "optB88-vdW": 7.34, "RPBE": 11.37, "range": "4.03 eV, 47% of their mean size (1.10 eV without RPBE)", "signs": "agree"}, "in_rev-vdW-DF2": {"bonded": "Mo to 4 Mo; C to 1 Mo; C to 2 Mo (×4); C to 3 Mo (×2); O to 2 Mo (×2)", "bonds_to_the_slab_Å": {"Mo1–Mo(s)": [2.65, 2.88, 3.2, 3.21], "C10–Mo(s)": [2.21], "C11–Mo(s)": [2.38, 2.59], "C13–Mo(s)": [2.36, 2.63], "C15–Mo(s)": [2.36, 2.63], "C17–Mo(s)": [2.38, 2.59], "C19–Mo(s)": [2.12, 2.24, 2.37], "O20–Mo(s)": [2.11, 2.38], "C21–Mo(s)": [2.13, 2.24, 2.37], "O22–Mo(s)": [2.11, 2.38]}, "own_bonds_Å": {"Mo1–C2": 2.31, "Mo1–C5": 2.32, "C2–C5": 1.41, "Mo1–C7": 2.31, "C5–C7": 1.41, "Mo1–C10": 2.1, "C10–C11": 1.46, "C11–C13": 1.47, "C13–C15": 1.48, "C10–C17": 1.46, "C15–C17": 1.47, "Mo1–C19": 2.08, "C19–O20": 1.38, "Mo1–C21": 2.08, "C21–O22": 1.38}, "bader_charge_e": -2.97, "bader_charges_e": {"Mo1": 1.28, "C2": -0.2, "C5": -0.07, "C7": -0.19, "C10": -0.45, "C11": -0.25, "C13": -0.24, "C15": -0.24, "C17": -0.25, "C19": -0.32, "O20": -1.05, "C21": -0.32, "O22": -1.05}, "work_function_eV": {"clean": 4.84, "with_it": 4.36}, "d_band_centre_of_the_bonded_atoms_when_clean_eV": -0.2, "largest_move_of_a_slab_atom_Å": 0.15, "wavenumbers_cm-1": "58 68 78 92 127 137 162 193 198 217 227 273 295 296 335 341 348 363 369 370 401 416 443 494 529 544 548 604 681 700 723 734 737 759 834 843 852 883 892 915 932 958 976 982 986 1002 1009 1118 1201 1208 1211 1213 1258 1286 1373 1447 1490 2998 2999 3020 3024 3060 3069 3071 3113 3116", "poses_and_their_eV_above_it_on_the_structures_mesh": [["Mo to 4 Mo; C to 1 Mo; C to 2 Mo (×4); C to 3 Mo (×2); O to 2 Mo (×2)", 0.0], ["Mo to 4 Mo; C to 1 Mo (×3); C to 2 Mo (×2); C to 3 Mo (×2); O to 2 Mo (×2)", 0.07], ["Mo to 3 Mo; C to 2 Mo (×4); C to 1 Mo; C to 3 Mo (×2); O to 2 Mo (×2)", 0.1]], "structure_Å": "Mo1 0.00 0.00 2.27; C2 -0.77 0.99 4.21; H3 -1.84 1.15 4.35; H4 -0.17 1.91 4.20; C5 -0.17 -0.23 4.57; H6 -0.80 -1.06 4.88; C7 1.17 -0.48 4.20; H8 1.60 -1.47 4.34; H9 1.90 0.35 4.21; C10 -1.21 -1.71 2.31; C11 -0.77 -3.10 2.16; H12 0.21 -3.42 2.53; C13 -1.93 -4.00 2.10; H14 -1.94 -4.96 2.64; C15 -3.14 -3.15 2.10; H16 -4.03 -3.47 2.64; C17 -2.67 -1.75 2.15; H18 -3.29 -0.93 2.53; C19 -0.77 1.77 1.48; O20 -1.30 3.01 1.78; C21 1.92 -0.13 1.48; O22 3.26 -0.23 1.77; Mo(s) -1.10 -1.55 0.10; Mo(s) -2.03 0.96 -0.02; Mo(s) 1.58 -1.60 -0.02; Mo(s) 0.80 1.13 0.01; Mo(s) -0.23 -4.17 0.10; Mo(s) -2.93 -4.14 -0.03; Mo(s) -3.85 -1.61 0.10; Mo(s) -0.18 3.58 0.09; Mo(s) -2.91 3.60 0.13; Mo(s) 3.44 1.03 0.09; Mo(s) 4.36 -1.55 0.13"}, "notes_on_the_results": {"doubts": ["It has a ring that lies on the slab, and holds its Mo by only one carbon, so it's well on the way to splitting."]}, "run_times": ["a search for a fragment's poses with the learned potential PET-MAD (122 atoms): 1,144 s on 16 vCPUs (AMD EPYC).", "relaxations with a learned potential, and not DFT (122 atoms): 39 s on one shared H100.", "rev-vdW-DF2 relaxation of a slab, 5 runs (100 to 122 atoms): 112 to 727 s each on 16 vCPUs (AMD EPYC).", "rev-vdW-DF2 single point on a slab, with a search for lower electronic states, 3 runs (100 to 122 atoms): 64 to 734 s each on 16 vCPUs (AMD EPYC).", "r²SCAN+rVV10 single point on a slab, with a search for lower electronic states, 2 runs (100 to 122 atoms): 253 to 479 s each on 16 vCPUs (AMD EPYC).", "optB88-vdW single point on a slab, with a search for lower electronic states, 2 runs (100 to 122 atoms): 78 to 159 s each on 16 vCPUs (AMD EPYC).", "RPBE single point on a slab, with a search for lower electronic states, 2 runs (100 to 122 atoms): 63 to 123 s each on 16 vCPUs (AMD EPYC).", "a run of the DFT code that needed more memory (122 atoms): 702 s on 16 vCPUs (AMD EPYC).", "rev-vdW-DF2 single point on a slab, with a search for lower electronic states (122 atoms): 327 s on 32 vCPUs (AMD EPYC).", "rev-vdW-DF2 force constants of an adsorbate by finite differences in the DFT code, 4 runs (122 atoms): 1,521 to 1,887 s each on 16 vCPUs (AMD EPYC)."]}